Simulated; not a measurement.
{"property": "capture of carriers at a defect's level", "host": "β-Si₃N₄", "formula": "Si3N4", "space_group": "P6_3/m", "defect": "an interstitial Pt", "symbol": "Pt_i", "level": "(0/-1)", "series": ["Capture at the levels of Pt_i in β-Si₃N₄", "Capture at the (0/-1) level of Pt_i in β-Si₃N₄, alone and with a neighbouring defect", "Capture at the (0/-1) level of interstitials in β-Si₃N₄", "Capture at the (0/-1) level of interstitial Pt, in several hosts"], "method": "Every value is calculated by DFT, and not measured, in our plane-wave PAW DFT code. Each is under its method's name: the screened hybrid HSE06; DD-r²SCAN, which is r²SCAN with a share of 1/ε∞ = 0.248 of unscreened exact exchange; the middle-range hybrid HISS; or plain r²SCAN, whose gap is too narrow. The cell has 168 sites, on r²SCAN's lattice, with one mean-value k-point and smooth cutoffs centred on 480 eV (HSE06 and HISS) and 570 eV (DD-r²SCAN and r²SCAN). Each charge's start came from a search of many sites, shapes and spins in r²SCAN and HSE06. HSE06 relaxed those starts. To find two states that a downhill path joins, one charge's structure is then given the other charge and relaxed. Each method relaxed both states at those spins, and followed each along the line through the minima, with closed shells kept unpolarised. Lower electronic states were searched for at both minima's structures, and not at the other points. The points take a looser SCF tolerance than the default, which moved a test's energy by under 0.2 meV. Where the carrier leaves its orbital on the defect, the difference of the two curves is extended as a straight line. Levels have Kumagai and Oba's correction (Phys. Rev. B 89, 195205), and count from that method's own band edges. The ions beyond the cell are added, as a second vibration that a point charge displaces, to the relaxation energies, Huang–Rhys factors, light, barriers and cross-sections. Cross-sections follow Alkauskas, Yan and Van de Walle (Phys. Rev. B 90, 075202), on each method's anharmonic curves. All take HSE06's electron–phonon coupling with the bands within 26 meV of the edge, uncorrected for the cell's charge, and a point charge's Sommerfeld factor at HSE06's harmonic mean mass. That analysis is by our own code. There is no spin–orbit coupling, dispersion term, vibrational entropy or narrowing of the gap by vibrations.", "lab_check": {"result": "This kind missed most of the marks that were set before it was compared with measurements. Only its levels passed. The figures are HSE06's, mostly for Si, Ge and GaN, and no gate oxide or silicon nitride was checked.", "levels": "Passed in HSE06 and DD-r²SCAN, and missed in the other two. 55 of 57 were found, and missed by 0.13 eV on average (10% of the gap), and by up to 0.67. DD-r²SCAN's missed by 0.13, HISS's by 0.18 and r²SCAN's by 0.28. Differences within a host missed by 0.14 eV, which is 90% of their mean size, though those over 0.2 eV had the right sign in 93% of pairs. The only three in oxides (Ga₂O₃ and ZnO) were all about 0.4 eV too shallow (34 to 71% of their depth). HSE06's gaps of GaN and AlN are 8% too narrow, and the other hybrids' 5 to 16% too wide. Oxides' gaps may be further off.", "relaxation_energies": "Missed. 20 were too large by 0.17 eV on average (53% of the measured mean), as an offset and not a factor, and the other hybrids' were larger still. In GaN about 0.07 eV of that comes from how the measured ones are defined. Changes within a host were good to 28%, and those over 0.1 eV had the right sign in 96% of pairs. Ten phonon energies were 37% too low, largely as they leave out the ions beyond the cell.", "light": "Missed. All 16 energies were too low, by 0.45 eV on average (17%; DD-r²SCAN's missed by 12% and HISS's by 11%) and by up to 1.3 in ZnO, though changes over 0.2 eV within a host all had the right sign. Ten widths in GaN were within 11% on average, but their order was unreliable.", "cross_sections": "Missed badly. 30 of 44 got a value. The 16 that release under three times their relaxation energy were off by a median factor of 10, and by up to 10⁵. The other 14 were off by a median factor of about 6,000, and by up to 10¹⁰ or more, nearly all too low, as were all 7 at attractive centres.", "barriers": "Missed. The cross-sections' own had a value for only 11, which missed by 0.02 eV on average, or as much as their size. Of the 16 classical barriers on the curves, 8 were under 0.1 eV, and the rest were 0.12 to 2.3 eV. So a high barrier or a small cross-section here doesn't show that the real capture is slow."}, "known_error": "A random sample, of 69 levels of 25 defects, was repeated in HSE06 in a cell about twice as large, at one k-point. In gaps over 2 eV the levels moved by 0.3% of the gap on average, the relaxation energies by 1.5% of their mean and the barriers by 5% of theirs. In narrower gaps those were 1.3%, 7% and 27%, the last mostly in a few cases. Cross-sections typically moved under twofold, but at worst by over 10⁵ (in Ge). By the later, fuller set of those repeats, about one in nine distances between the minima, and one in seven Huang–Rhys factors, moved by 10% or more. Searching 26 crossings in all coordinates changed their barriers by about 20% of their mean, and lowered 5 by over 0.1 eV. In a small cell, VASP's HSE06 repeated 172 sums of the two relaxation energies to 0.3% of their mean in the wider gaps, and to 0.5% in the narrower. In one more it ended in another electronic state, and was 55% higher. A barrier that rests on an extended curve is rough. Searching 47 defects again, with three times the random moves, found a state that was over 0.1 eV lower at 5 of their 154 stable charges (3%), all in oxides.", "definitions": "Q is the mass-weighted distance along the straight line from the higher charge's minimum (x = 0) to the lower's (x = 1). A charge's relaxation energy is its energy at the other's structure above its own minimum. Its phonon energy is from the cell's curvature along Q about that minimum, and its Huang–Rhys factor counts the phonons in its relaxation. A barrier on the curves is the least classical energy at which the two states meet, with the carrier at its band's edge. Tunnelling or a crossing off the line can make a real activation energy far lower, and a repulsive centre's field adds to it. Marcus's is (released − λ)²/4λ, for the mean relaxation energy λ, where the two are within twofold. A capture is inverted if it releases more than the final charge's relaxation energy. Light's energies are vertical ones, between the level and that band's edge. They're given where they lie in the gap and both charges keep the carrier on the defect, and don't show that it glows. A width is at half height, for a Gaussian. It takes one vibration along the line for all those in the cell, and so is narrower than they would give wherever soft and stiff ones both take part. A cross-section is for direct capture by many phonons alone, into one final structure, and is the coefficient over √(3kT/m), with the density-of-states mass. It leaves out capture through excited or hydrogen-like states, other vibrations, Auger capture and light, so a real one can be far larger. The carrier is taken to be in its band, though many oxides trap holes by themselves. A host's atom between the sites, with an empty site beside it, has sometimes just swung aside by about 1 Å, with its bonds whole. A small v is a vacancy.", "notes_with_values_in_HSE06_unless_they_name_another_method": ["Some of these results are doubtful; see the notes after them."], "band_gap_eV": {"HSE06": 5.77, "DD-r²SCAN": 6.95, "HISS": 6.62, "r²SCAN": 4.99}, "level_above_valence_band_eV": {"HSE06": 4.23, "DD-r²SCAN": 4.81, "HISS": 4.97, "r²SCAN": 3.37}, "distance_between_the_minima_u½Å": {"HSE06": 1.76, "DD-r²SCAN": 1.71, "HISS": 1.7, "r²SCAN": 1.75}, "longest_move_of_an_atom_Å": {"HSE06": 0.18, "DD-r²SCAN": 0.17, "HISS": 0.17, "r²SCAN": 0.18}, "part_of_each_relaxation_energy_from_ions_beyond_the_cell_eV": 0.21, "states": [{"charge": 0, "net_spin_μB": 0, "structure_in_HSE06": "One Pt lies between the sites, with 9 N at 2.37 to 2.91 Å and 3 Si at 2.67 to 2.68 Å. Only an atom's twelve nearest neighbours are counted, and others may be as near as the last.", "relaxation_energy_eV": {"HSE06": 1.05, "DD-r²SCAN": 1.07, "HISS": 1.1, "r²SCAN": 1.01}, "phonon_energy_meV": {"HSE06": 49, "DD-r²SCAN": 51, "HISS": 52, "r²SCAN": 48}, "Huang_Rhys_factor": {"HSE06": 19.0, "DD-r²SCAN": 19.0, "HISS": 19.0, "r²SCAN": 18.0}}, {"charge": -1, "net_spin_μB": 1, "structure_in_HSE06": "One Pt lies between the sites, with 9 N at 2.55 to 2.93 Å and 3 Si at 2.58 Å. Only an atom's twelve nearest neighbours are counted, and others may be as near as the last.", "relaxation_energy_eV": {"HSE06": 1.09, "DD-r²SCAN": 1.11, "HISS": 1.13, "r²SCAN": 1.06}, "phonon_energy_meV": {"HSE06": 49, "DD-r²SCAN": 51, "HISS": 52, "r²SCAN": 49}, "Huang_Rhys_factor": {"HSE06": 20.0, "DD-r²SCAN": 19.0, "HISS": 19.0, "r²SCAN": 19.0}}], "electron_capture": {"reaction": "Pt_i(0) + e⁻ → Pt_i(-1)", "centre": "neutral", "energy_released_eV": {"HSE06": 1.54, "DD-r²SCAN": 2.14, "HISS": 1.65, "r²SCAN": 1.62}, "barrier_rests_on_an_extended_curve_in": "DD-r²SCAN", "barrier_on_the_curves_eV": {"HSE06": 0.05, "HISS": 0.07, "r²SCAN": 0.08}, "Marcus's_barrier_eV": {"HSE06": 0.05, "DD-r²SCAN": 0.25, "HISS": 0.07, "r²SCAN": 0.08}, "emitted_light_eV": {"HSE06": 0.45, "DD-r²SCAN": 1.02, "HISS": 0.53, "r²SCAN": 0.56}, "its_width_at_0_K_eV": {"DD-r²SCAN": 0.63}, "absorbed_light_that_frees_the_carrier_eV": {"HSE06": 2.6, "DD-r²SCAN": 3.21, "HISS": 2.76, "r²SCAN": 2.63}, "direct_multiphonon_cross_section_at_300_K_cm²": {"HSE06": 8.1e-16, "DD-r²SCAN": 1.8e-17, "HISS": 5.4e-16, "r²SCAN": 4.6e-16}, "its_range_among_the_hybrids_in_decades": 1.7, "in_HSE06": {"coupling_eV_per_u½Å": 0.02, "coupling_taken_at": "Pt_i(-1)", "Sommerfeld_factor_at_300_K": 1.0, "coefficient_at_300_K_cm³_per_s": 1.1e-08, "cross_section_cm²": {"150 K": 9.9e-16, "450 K": 7.7e-16}, "its_activation_energy_near_300_K_eV": 0.0}}, "hole_capture": {"reaction": "Pt_i(-1) + h⁺ → Pt_i(0)", "centre": "attractive", "energy_released_eV": {"HSE06": 4.23, "DD-r²SCAN": 4.81, "HISS": 4.97, "r²SCAN": 3.37}, "barrier_on_the_curves_eV": {"HSE06": "over 2.5", "DD-r²SCAN": "over 2.5", "HISS": "over 2.5"}, "Marcus's_barrier_eV": {"HSE06": 2.31, "DD-r²SCAN": "over 2.5", "HISS": "over 2.5", "r²SCAN": 1.32}, "emitted_light_eV": {"HSE06": 3.17, "DD-r²SCAN": 3.74, "HISS": 3.87, "r²SCAN": 2.36}, "its_width_at_0_K_eV": {"HSE06": 0.6, "DD-r²SCAN": 0.61, "HISS": 0.62, "r²SCAN": 0.58}, "absorbed_light_that_frees_the_carrier_eV": {"HSE06": 5.32, "DD-r²SCAN": 5.93, "HISS": 6.1, "r²SCAN": 4.43}, "doubts_on_the_cross_section": "In HSE06 the capture releases over three times its relaxation energy, where one vibration gives far too little, and other routes usually take over. An attractive centre often captures much faster through its hydrogen-like states.", "direct_multiphonon_cross_section_at_300_K_cm²": {"HSE06": "under 1e-24", "DD-r²SCAN": "under 1e-24", "HISS": "under 1e-24", "r²SCAN": "under 1e-24"}, "in_HSE06": {"coupling_eV_per_u½Å": 0.0076, "coupling_taken_at": "Pt_i(0)", "Sommerfeld_factor_at_300_K": 21.0}}, "agreement_between_methods": {"the_level_lies": {"in the gap's upper half": "HSE06, DD-r²SCAN, HISS and r²SCAN"}, "the_lower_barrier_on_the_curves_is": {"the electron's": "HSE06, DD-r²SCAN, HISS and r²SCAN"}, "the_electron's_capture_is": {"inverted": "HSE06, DD-r²SCAN, HISS and r²SCAN"}, "the_hole's_capture_is": {"inverted": "HSE06, DD-r²SCAN, HISS and r²SCAN"}, "range_of_λ_among_the_hybrids_as_percent_of_its_mean": 4}, "atoms_in_HSE06": {"orbital_that_takes_the_carrier": "By Löwdin's projections at x = 0.5 and one k-point, which can make like atoms differ, it has 51% on Pt1 (mostly s), 6% on N1 (mostly p), 6% on N2 (mostly p) and 6% on N3 (mostly p), and 2% on the half of the atoms that is furthest from the defect.", "bonds_and_near_distances_that_change_most_Å_from_0_to_-1": ["N1–Pt1 2.368 → 2.551", "N2–Pt1 2.369 → 2.551", "N3–Pt1 2.370 → 2.551", "Si2–N5 1.737 → 1.783", "Si3–N6 1.737 → 1.783", "Si1–N4 1.738 → 1.783"], "columns": "atom | place at x = 0, in Å from the defect's middle | move to x = 1, in Å | moments at x = 0 and 1, in μB | Bader charges likewise", "nearest_atoms": ["Pt1 | 0.00 0.00 0.00 | 0.00 0.00 0.00 | 0.00 0.35 | -0.17 -0.73", "N1 | -2.36 0.21 0.00 | -0.18 0.03 0.00 | 0.00 0.07 | -2.31 -2.34", "N2 | 1.36 1.94 0.00 | 0.11 0.14 0.00 | 0.00 0.07 | -2.31 -2.34", "N3 | 1.00 -2.15 0.00 | 0.07 -0.17 0.00 | 0.00 0.07 | -2.31 -2.34", "Si1 | -0.25 2.66 0.00 | 0.02 -0.10 0.00 | 0.00 0.04 | 3.16 3.11", "Si2 | -2.18 -1.55 0.00 | 0.07 0.07 0.00 | 0.00 0.04 | 3.16 3.11", "Si3 | 2.43 -1.12 0.00 | -0.09 0.03 0.00 | 0.00 0.04 | 3.16 3.11", "N4 | 0.00 4.38 0.00 | -0.01 -0.05 0.00 | 0.00 0.00 | -2.39 -2.38", "N5 | -3.80 -2.19 0.00 | 0.04 0.02 0.00 | 0.00 0.00 | -2.39 -2.38", "N6 | 3.80 -2.19 0.00 | -0.04 0.03 0.00 | 0.00 0.00 | -2.39 -2.38"]}, "curves_in_HSE06": {"columns": "x | Q in u½Å | the cell's energy in eV above its own minimum, of Pt_i(0) | of Pt_i(-1). Brackets mark a point that the curve leaves out, as one charge's electrons are changing their state there or before it, and a dash one that wasn't obtained.", "points": ["-1.60 | -2.81 | 2.615 | –", "-1.19 | -2.10 | 1.413 | –", "-0.80 | -1.40 | 0.612 | (2.543)", "-0.40 | -0.70 | 0.148 | 1.692", "0.00 | 0.00 | 0.000 | 0.887", "0.25 | 0.44 | 0.055 | 0.502", "0.50 | 0.88 | 0.218 | 0.224", "0.75 | 1.32 | 0.483 | 0.056", "1.00 | 1.76 | 0.847 | 0.000", "1.39 | 2.45 | 1.619 | 0.141", "1.81 | 3.18 | 2.697 | 0.603", "2.23 | 3.92 | 4.059 | 1.405", "2.67 | 4.69 | 5.770 | 2.606"]}, "host_crystal": {"primitive_cell_Å": ["0.0000 0.0000 -2.9061", "3.8027 -6.5865 0.0000", "-7.6055 0.0000 0.0000"], "supercell_matrix": [[0, 2, 1], [0, 1, -1], [-4, -1, 0]], "nearest_image_Å": 13.2, "means_over_directions_in_r²SCAN": {"optical_permittivity": 4.02, "static_permittivity": 7.75, "mean_longitudinal_optical_phonon_meV": 130}, "masses_of_one_band_and_valley_in_HSE06": {"electron": {"density_of_states": 0.71, "harmonic_mean": 0.47}, "hole": {"density_of_states": 1.0, "harmonic_mean": 0.96}}}, "notes_on_the_results": {"notes_with_values_in_HSE06_unless_they_name_another_method": ["Pt_i(-1) is never the lowest charge (a negative U), by at least 0.09 eV: 0 and -2 are equal at 4.13 eV from the valence band's edge."]}, "run_times": ["HSE06 relaxation and search for lower electronic states in our DFT code, 3 runs (169 atoms): 16 to 20 s each on one H100.", "HSE06 in our DFT code: both charges' relaxations, the points of both curves, and the searches for lower electronic states (169 atoms): 121 s on one H100.", "HSE06 relaxation of the perfect supercell, and band edges in the primitive cell, in our DFT code (168 atoms): 27 s on one H200.", "HSE06 electron–phonon couplings with the band edges in our DFT code (169 atoms): 104 s on one H100.", "DD-r²SCAN in our DFT code: both charges' relaxations, the points of both curves, and the searches for lower electronic states (169 atoms): 175 s on one H100.", "DD-r²SCAN relaxation of the perfect supercell, and band edges in the primitive cell, in our DFT code (168 atoms): 15 s on one H200.", "HISS in our DFT code: both charges' relaxations, the points of both curves, and the searches for lower electronic states (169 atoms): 160 s on one H100.", "HISS relaxation of the perfect supercell, and band edges in the primitive cell, in our DFT code (168 atoms): 37 s on one H200.", "r²SCAN in our DFT code: both charges' relaxations, the points of both curves, and the searches for lower electronic states (169 atoms): 796 s on 32 vCPUs (AMD EPYC 9755).", "r²SCAN relaxation of the perfect supercell, and band edges in the primitive cell, in our DFT code (168 atoms): 10 s on 32 vCPUs (AMD EPYC)."]}